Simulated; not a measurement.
{"formula": "Rb2YbTe2", "space_group": "Ibam", "property": "electric field gradients and quadrupole couplings", "method": {"name": "r²SCAN+rVV10", "program": "dft", "known_error": "In our tests on 74 crystals, 83 quadrupole couplings of various elements lay typically 10% from the measured ones, and within 25% four times in five, though small ones can be far off."}, "notes": ["The gradients are for atoms at rest. Vzz is the tensor's principal value of largest size. A coupling is the size of eQVzz/h, for the isotope's tabulated quadrupole moment Q (Stone, IAEA, INDC(NDS)-0833, 2021).", "Spin–orbit coupling is left out, which can move the gradients at and beside Yb and Te. In our tests it moved some heavy elements' by next to nothing, and Bi's in Bi₂Se₃ by over half.", "The remaining notes are on the crystal's structure and ground state.", "r²SCAN binds trivalent Yb too weakly, by about 0.6 eV for each Yb atom beyond its usual error, and divalent YbCl₂ by 0.4, in our tests against measurement.", "r²SCAN puts ytterbium's filled 4f states too high, so the real gap may be much wider than r²SCAN's.", "The ground state's two gaps alone don't show whether spin–orbit coupling has inverted the bands.", "With spin–orbit coupling a gap in r²SCAN+rVV10 is usually too narrow, unless the bands are inverted, so it needn't be nearer the real one than the gap without."], "caution": "Some of these results are doubtful; see the notes after them.", "values": {"sites": {"Rb": {"Vzz_1e21_V_per_m2": -2.86, "asymmetry": 0.04, "Vzz_axis": "towards a neighbouring Te", "isotope": "87Rb", "quadrupole_coupling_size_MHz": 9.22, "highest_NQR_line_MHz": 4.61}, "Yb": {"Vzz_1e21_V_per_m2": null}, "Te": {"Vzz_1e21_V_per_m2": 2.11, "asymmetry": 0.15}}}, "structure": {"cell": {"a": 8.217, "b": 14.612, "c": 7.435}, "sites": [["Rb", "8j", 0.153, 0.354, 0], ["Yb", "4a", 0, 0, 0.25], ["Te", "8j", 0.2138, 0.1091, 0]], "relaxed_in": "r²SCAN+rVV10", "starting_structure": "a calculated one from the Open Quantum Materials Database"}, "ground_state": {"method": "r²SCAN+rVV10", "program": "dft", "energy_above_hull_meV_per_atom": 77, "magnetic_order": "none"}, "notes_on_the_results": {"notes": ["In 10²¹ V/m², Vzz comes out as +5.59 (asymmetry 0.97) at Yb. That isn't given as a value, since the f shell may be partly filled, and this calculation can't be relied on for which of its orbitals are filled.", "Among the atoms of Rb, Vzz lies along 2 different directions.", "Where the asymmetry is near 1, Vzz's sign and axis say little."]}, "run_times": {"this_property": ["r²SCAN+rVV10 single point with electric field gradients (10 atoms, 96 k-points): 89 s on 4 vCPUs (Intel Xeon)."]}}